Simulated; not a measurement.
{"formula": "SrPt3In3", "space_group": "Pmmn", "property": "optical response and colour of a metal", "method": {"name": "r²SCAN", "program": "dft", "known_error": "In our tests on 21 metals, its reflectance near 633 nm missed the measured one by 4 percentage points in the median, but by 19 to 28 in copper, TiN and AuAl₂, and in an earlier test by 38 in VN."}, "notes": ["The spectrum is that of independent particles, without local fields or spin–orbit coupling. The free electrons' damping isn't calculated, but taken as 0.1 eV. The transitions between bands are smeared by 0.1 eV, and their lifetimes, which would smooth peaks and dips, are left out.", "A reflectance is a flat surface's at normal incidence, and the colour is that of its mirror reflection in daylight. They and ε are means over polarisations. The film is free-standing and has that mean ε, and the sunlight is AM1.5G. The sphere is far smaller than the wavelength, and a value for a range is a mean over photon energy.", "The lowest plasmon is taken as the first energy at which ε₁ rises through zero with an ε₂ under 2, or under 5 if that zero is sharp. The strongest peak of energy loss can lie far higher. Over 8 eV ε₁ often grazes zero, so the plasmon can be many eV wide, and another zero could have counted. Its energy hasn't been tested against measurement."], "structure": {"origin_choice": 2, "cell": {"a": 4.412, "b": 7.776, "c": 8.857}, "sites": [["Sr", "2a", 0.25, 0.25, 0.2217], ["Pt", "2b", 0.25, 0.75, 0.4629], ["Pt", "4e", 0.25, 0.0345, 0.9172], ["In", "2b", 0.25, 0.75, 0.1316], ["In", "4e", 0.25, 0.0538, 0.6166]], "relaxed_in": "r²SCAN", "starting_structure": "a calculated one from the Open Quantum Materials Database"}, "values": {"unscreened_plasma_energy_of_free_electrons_eV": 4.75, "least_unscreened_plasma_energy_over_polarisations_eV": 3.36, "polarisation_of_plasmon_and_onset": "along a", "lowest_plasmon_eV": 11.58, "interband_onset_eV": null, "reflectance_percent": {"450 nm": 51, "550 nm": 61, "633 nm": 67, "650 nm": 67}, "permittivity_at_633_nm": {"ε1": -10, "ε2": 14}, "interband_ε2": {"0.5 eV": 82, "0.75 eV": 60, "1 eV": 42, "1.25 eV": 29, "1.5 eV": 20, "2 eV": 13, "3 eV": 7.7, "5 eV": 5.9}, "plasmonic_quality_−ε1/ε2_at_633_nm": 0.74, "colour_CIELAB": {"L*": 82, "a*": 2, "b*": 10, "C*": 10}, "sunlight_absorbed_by_an_opaque_piece_percent": 32, "daylight_through_a_10_nm_film_percent": 35, "width_of_hyperbolic_range_eV": 0.0, "absorption_of_a_small_sphere_in_water_um2_per_um3": {"400 to 700 nm": 26, "700 to 1350 nm": 4.1}, "mean_interband_ε2_from_800_to_2500_nm": 44}, "ground_state": {"method": "r²SCAN", "program": "dft", "energy_above_hull_meV_per_atom": 12, "magnetic_order": "none"}, "notes_on_the_results": {"notes": ["The free electrons' plasma energy is 4.75 eV (5.7 along a, 4.9 along b and 3.4 along c). The plasmon is given for light polarised along a, where the crystal conducts best. With the transitions between bands, the lowest plasmon lies at 11.58 eV, where that polarisation's ε₁ rises through zero and ε₂, with the free electrons' part, is 1.4.", "For light polarised along a, the ε₂ of the transitions between bands is already over 1 at 0.3 eV, the lowest energy that is looked at, so no onset is given. A clear window, in which it stays under 1 just above the plasmon, is looked for only where the plasmon lies under 5 eV.", "At 633 nm, by axis, ε is −12 + 9.1i along a, −7.3 + 14i along b and −11 + 18i along c. Depending on the polarisation, it reflects 74% along a, 61% along b and 66% along c, a contrast of 13 points.", "The absorption of a small sphere of it in water has no strong, clear peak between 0.5 and 5 eV, but rises to 76 μm² per μm³ by 5 eV. The sphere's plasmon needs ε₁ near −3.5 and a small ε₂.", "From 0.41 eV to 0.52 eV, ε₁ is negative for one polarisation and positive for another. But to count as hyperbolic it has to be larger in size than ε₂ in both, and no such range is 0.05 eV wide. Within that stretch it comes nearest at 0.46 eV, where ε is −152 + 108i along a, −109 + 120i along b and 3.2 + 104i along c."]}, "run_times": {"this_property": ["r²SCAN single point with independent-particle optics (14 atoms, 192 k-points, 96-point k-mesh for the optics, 232 bands, k·p interpolation between the k-points): 4.9 min on 4 vCPUs (AMD EPYC)."]}}